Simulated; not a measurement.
{"formula": "C10H8Cl4O6Pb", "space_group": "C2/c", "property": "spin–orbit splittings at the band edges", "method": {"name": "r²SCAN with spin–orbit coupling", "program": "dft", "known_error": "In our tests on 11 semiconductors with no atom heavier than tellurium, r²SCAN's split-off energies were typically 5% under the measured ones (in Carrier and Wei, arXiv:cond-mat/0403409), while its gaps are usually too narrow, and its spin splittings have had only one test against measurement (Sakano et al., arXiv:1205.3005)."}, "notes": ["The bands, and so the gap, were made self-consistent with spin–orbit coupling, with no atom moved.", "The crystal has an inversion, which with time reversal keeps every level twofold, so no band's spins are split.", "Coordinates of k are in the reciprocal axes of the conventional cell.", "The remaining notes are on the crystal's structure and ground state.", "The gap in r²SCAN+rVV10 is typically 20 to 30% too narrow, by our tests."], "caution": "The crystal's structure or ground state is in some doubt; see the notes after the results.", "values": {"r²SCAN_gap_without_the_coupling_eV": 3.78, "r²SCAN_gap_with_the_coupling_eV": 3.71, "valence_top_at": "near k = (0.08, 1, −0.25)", "conduction_bottom_at": "zone-boundary point k = (0, 1, 0)", "valence_spin_splitting_meV": 0, "valence_spin_splitting_coefficient_α_eV_Å": 0, "conduction_spin_splitting_meV": 0, "conduction_spin_splitting_coefficient_α_eV_Å": 0}, "structure": {"cell": {"a": 12.976, "b": 15.784, "c": 7.795, "beta": 96.84}, "sites": [["Pb", "4e", 0, 0.048, 0.25], ["H", "8f", 0.1599, 0.123, 0.5217], ["H", "8f", 0.1851, 0.4113, 0.5262], ["H", "8f", 0.1924, 0.318, 0.6547], ["H", "8f", 0.2306, 0.4174, 0.7499], ["C", "8f", 0.1323, 0.1012, 0.8732], ["C", "8f", 0.1434, 0.247, 1.0047], ["C", "8f", 0.1932, 0.1788, 0.9368], ["C", "8f", 0.1999, 0.3179, 0.0673], ["C", "8f", 0.2298, 0.3786, 0.6337], ["O", "8f", 0.1007, 0.0534, 0.9851], ["O", "8f", 0.1166, 0.0873, 0.7144], ["O", "8f", 0.1659, 0.1355, 0.4002], ["Cl", "8f", 0.0116, 0.243, 1.0107], ["Cl", "8f", 0.1372, 0.4038, 0.1435]], "relaxed_in": "r²SCAN+rVV10", "starting_structure": "a measured one from the Crystallography Open Database"}, "ground_state": {"method": "r²SCAN+rVV10", "program": "dft", "energy_above_hull_meV_per_atom": 291, "magnetic_order": "none"}, "notes_on_the_results": {"notes": ["Without the coupling, the conduction edge at the zone-boundary point k = (0, 1, 0) has three levels within 321 meV. With it, the second pair of levels there lies 196 meV higher than the first, and the third 378 meV higher. The closest fit to one threefold level has a split-off energy of 176 meV. That doesn't count as a value, since levels so far apart may be unrelated, and fit by chance.", "Without the coupling, the valence edge isn't a threefold level that lies clear of the other bands, so it gets no split-off energy.", "The remaining notes are on the crystal's structure and ground state.", "Its volume ends 5% smaller than in the measured structure from which it began."]}, "run_times": {"this_property": ["r²SCAN single point, 2 runs (58 atoms): 10 s (12 k-points) and 22 s (54 k-points) on 16 vCPUs (AMD EPYC).", "r²SCAN single point with band energies, 3 runs (58 atoms, 12 k-points): from 14 s (bands at 10 k-points) to 28 s (bands at 47 k-points) on 16 vCPUs (AMD EPYC), summing to 63 s.", "r²SCAN+SOC single point with band energies (58 atoms, 12 k-points, with a search for the band edges over many further k-points): 37 s on 16 vCPUs (AMD EPYC).", "Together these used 35 vCPU-minutes."]}}